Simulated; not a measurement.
{"what": "Decomposition of CH3NC(CH3)NCH2 in the gas", "formula": "C4H8N2", "about": "The first step by which one uncharged molecule falls into two, in the gas, which competes with atomic layer deposition. Routes of several steps, chains of radicals, reactions between molecules and those on surfaces weren't searched, and any of them can be far faster. The molecule is a precursor, a co-reactant or a possible by-product of a cycle that deposits a conductor, and may never have been made. Formulas show which atoms are joined, and no multiple bonds.", "method": {"program": "The DFT code, in Gaussian basis sets, with all electrons and scalar relativity (X2C), but for the values that are marked as in plane waves.", "search": "The learned potential OrbMol-v2 searched each species' shapes, conformers and spins. It also ranked the breaking of every bond outside a ring, and the usual eliminations, in which an atom or group moves through a ring of up to six to another that then leaves. It sought the saddles of up to six with low products. DFT followed the loss of each ligand from a metal, and what the potential found likeliest of the rest. Retro-ene steps, those that break two bonds of a ring, and most within one alkyl group weren't searched.", "structures": "The lowest few forms of each low spin, and the saddles, were relaxed in PBE0-D3(BJ), which also gave the harmonic vibrations. That used x2c-TZVPPall on C and H, and the energies' basis on other atoms.", "energies": "Single points on those structures, each with a search for lower electronic states, in x2c-TZVPPall (quadruple zeta from K on) with added diffuse functions, and with no counterpoise correction. Open shells are unrestricted, and so is a singlet where that lowers it. Each species has the spin that is lowest in ωB97M-V, which is the main method, and a saddle has the molecule's. ωB97M(2) is a double hybrid, which can fail badly for a partly filled d shell.", "CCSD(T)": "On restricted Hartree–Fock orbitals, in x2c-TZVPPall, plus MP2's change on going to x2c-QZVPPall with added diffuse functions. Hf to Hg instead have cc-pwCVTZ-PP and cc-pwCVQZ-PP, with core potentials. The valence is correlated, with any shells just under it. It isn't extrapolated to a complete basis.", "plane_waves": "Four functionals that are used on metals' surfaces are shown for comparison, and enter no rate. They are PAW single points on the same structures and spins, with 10 Å or more between periodic images, and cutoffs centred on 510 or 570 eV. RPBE has no dispersion, and optB88-vdW is close kin to rev-vdW-DF2, so their agreement shows little.", "thermal_terms": "An ideal gas of rigid rotors with unscaled harmonic vibrations, in one conformer. The entropy of modes under about 100 cm⁻¹ is damped by Grimme's formula. All the methods share these terms, and the spin–orbit shift.", "charges_and_bond_orders": "Intrinsic charges come from the DFT code's own form of intrinsic atomic orbitals, and bond orders are Wiberg–Mayer indices in similar orbitals.", "rates": "A channel with a saddle has transition-state theory's rate, with no tunnelling. One without is a rough ceiling, as no path was calculated: the equilibrium constant, times the rate at which its products would rejoin at every collision of hard spheres 5 Å across. That ceiling and kT/h cap every channel. A barrier to rejoining, a change of spin or the need to line up can make the real rate lower by powers of ten. Each is then slowed to 100 Pa of N2 by Lindemann and Hinshelwood's formula, with strong collisions and harmonic states. They're forward rates alone, and an error of 10 kJ/mol changes one 8-fold at 300 °C. The shared entropies' error can be tenfold too, and isn't in the spread."}, "check_against_measurements": "On 36 measured main-group bond enthalpies (nearly all to H, halogens or alkyls, and none of them to Ga or In), ωB97M-V is off by a mean of 10 kJ/mol (3.1%), and passes the marks that were set beforehand. A check on 9 measured activation energies (of β-hydride elimination from alkyls of B, Al and Ga, and of the decay of SiH4, Si2H6 and GeH4) missed its marks, as only 5 gave a saddle in PBE0. With ωB97M-V added for such saddles, 9 of the same cases give one, and ωB97M-V is off by a mean of 10 kJ/mol (6.3%), and most on Si2H6, whose saddle lies under its products. Its changes between like molecules are 83% off, and too few are clear for a verdict. Those had too few cases like this molecule's fastest channel to check it. Against 5 measured rates of silanes' and aluminium alkyls' eliminations at high pressure, the rates were off by a mean factor of 18.1 in ωB97M-V, 19.8 in PBE0-D3(BJ) and 86.0 in r²SCAN-D4. As free-energy barriers, in ωB97M-V, 8 differences between them of over 0.2 eV (0.68 on average) were 29% off, and 100% had the right sign. So ωB97M-V missed our pass mark (tenfold, with differences under 50% off and 85% right in sign). No transition metal's rate was checked, nor the slowing at low pressure.", "searched": {"starts_of_the_molecule": 32, "channels_ranked_by_the_learned_potential": 9, "saddles_sought": 1, "saddles_that_it_found": 1}, "doubts": ["A molecule with a ring or a multiple bond often falls apart fastest by a shift of hydrogen, a retro-ene step or its ring's opening, which the total lacks."], "channels": [{"reaction": "CH3NC(CH3)NCH2 → CH3CNCH3 + CH2N", "how": "a covalent bond breaks", "products_less_the_molecule": {"enthalpy_at_298_K_kJ_per_mol": {"ωB97M-V": 312.2, "PBE0-D3(BJ)": 306.3, "r²SCAN-D4": 288.7, "ωB97M(2)": 315.8, "CCSD(T)": 310.6}, "agreement": "They agree on its sign, and span 27 kJ/mol, or 9% of ωB97M-V's.", "the_same_in_plane_waves": {"rev-vdW-DF2": 304.4, "r²SCAN+rVV10": 291.4, "optB88-vdW": 296.9, "RPBE": 262.4}, "PBE0-D3(BJ)_entropy_at_298_K_and_1_bar_J_per_mol_K": 177}, "ceiling_on_the_forward_rate_at_300_°C": {"log10_per_s_in_100_Pa_of_N2": {"ωB97M-V": -9.1, "PBE0-D3(BJ)": -8.6, "r²SCAN-D4": -7.0, "ωB97M(2)": -9.4, "CCSD(T)": -9.0}, "in_ωB97M-V": {"at_high_pressure": {"log10_per_s": -9.1, "Arrhenius_energy_kJ_per_mol": 313, "log10_of_the_prefactor_per_s": 19.4}, "log10_of_the_share_of_10_Pa_of_this_reactant_that_this_step_alone_would_split_at_equilibrium": -7.5}}}, {"reaction": "CH3NC(CH3)NCH2 → CH3C(N)NCH2 + CH3", "how": "a covalent bond breaks", "products_less_the_molecule": {"enthalpy_at_298_K_kJ_per_mol": {"ωB97M-V": 317.4, "PBE0-D3(BJ)": 311.0, "r²SCAN-D4": 285.7, "ωB97M(2)": 321.7, "CCSD(T)": 312.6}, "agreement": "They agree on its sign, and span 36 kJ/mol, or 11% of ωB97M-V's.", "the_same_in_plane_waves": {"rev-vdW-DF2": 317.9, "r²SCAN+rVV10": 287.9, "optB88-vdW": 307.8, "RPBE": 278.2}, "PBE0-D3(BJ)_entropy_at_298_K_and_1_bar_J_per_mol_K": 162}, "ceiling_on_the_forward_rate_at_300_°C": {"log10_per_s_in_100_Pa_of_N2": {"ωB97M-V": -10.2, "PBE0-D3(BJ)": -9.6, "r²SCAN-D4": -7.3, "ωB97M(2)": -10.6, "CCSD(T)": -9.7}, "in_ωB97M-V": {"at_high_pressure": {"log10_per_s": -10.2, "Arrhenius_energy_kJ_per_mol": 320, "log10_of_the_prefactor_per_s": 19.0}, "log10_of_the_share_of_10_Pa_of_this_reactant_that_this_step_alone_would_split_at_equilibrium": -8.1}}}, {"reaction": "CH3NC(CH3)NCH2 → CH3NCCH2 + CH2NH", "how": "H moves from C to N through a ring of 4 atoms, and the bond between that N and C breaks", "products_less_the_molecule": {"enthalpy_at_298_K_kJ_per_mol": {"ωB97M-V": 125.0, "PBE0-D3(BJ)": 135.2, "r²SCAN-D4": 126.8, "ωB97M(2)": 129.6, "CCSD(T)": 128.5}, "agreement": "They agree on its sign, and span 10 kJ/mol, or 8% of ωB97M-V's.", "the_same_in_plane_waves": {"rev-vdW-DF2": 122.0, "r²SCAN+rVV10": 130.4, "optB88-vdW": 119.1, "RPBE": 90.2}, "PBE0-D3(BJ)_entropy_at_298_K_and_1_bar_J_per_mol_K": 162}, "saddle": {"notes": "It's the lowest of 32 tries with the learned potential, refined in PBE0-D3(BJ). It was followed downhill to both sides in PBE0-D3(BJ).", "over_the_molecule": {"enthalpy_at_298_K_kJ_per_mol": {"ωB97M-V": 311.4, "PBE0-D3(BJ)": 298.8, "r²SCAN-D4": 276.0, "ωB97M(2)": 313.0, "CCSD(T)": 312.3}, "agreement": "They agree on its sign, and span 37 kJ/mol, or 12% of ωB97M-V's.", "the_same_in_plane_waves": {"rev-vdW-DF2": 260.9, "r²SCAN+rVV10": 277.9, "optB88-vdW": 260.9, "RPBE": 253.4}, "PBE0-D3(BJ)_entropy_at_298_K_and_1_bar_J_per_mol_K": 7}, "in_PBE0-D3(BJ)": {"imaginary_wavenumber_cm⁻¹": 1234, "breaking": [{"bond": "C–H", "length_Å": 1.279, "PBE0_order": 0.52}, {"bond": "C–N", "length_Å": 2.283, "PBE0_order": 0.3}], "forming": [{"bond": "N–H", "length_Å": 1.434, "PBE0_order": 0.35}], "atoms_Å": "C 0.000 0.000 0.000; H 0.931 0.452 -0.379; H -0.881 0.659 -0.062; N -0.060 -1.165 0.460; C 1.051 -2.153 2.193; C -0.215 -2.023 2.760; H -0.275 -1.258 3.530; H -0.713 -1.582 1.667; H -0.664 -2.972 3.045; N 2.189 -2.416 1.962; C 2.948 -2.260 0.754; H 2.281 -1.874 -0.024; H 3.777 -1.577 0.938; H 3.361 -3.227 0.467"}}, "forward_rate_at_300_°C": {"log10_per_s_in_100_Pa_of_N2": {"ωB97M-V": -14.8, "PBE0-D3(BJ)": -13.6, "r²SCAN-D4": -11.5, "ωB97M(2)": -14.9, "CCSD(T)": -14.9}, "in_ωB97M-V": {"at_high_pressure": {"log10_per_s": -14.8, "Arrhenius_energy_kJ_per_mol": 319, "log10_of_the_prefactor_per_s": 14.3}, "log10_of_the_share_of_10_Pa_of_this_reactant_that_this_step_alone_would_split_at_equilibrium": 0.0}}}], "these_channels_together": {"conditions": "10 Pa of the vapour in 100 Pa of N2. In ωB97M-V at 300 °C the fastest is CH3NC(CH3)NCH2 → CH3CNCH3 + CH2N, which has only a ceiling. It's for single molecules, with no oligomer counted.", "fastest_of_them_at_300_°C": "the same in every method", "log10_of_the_ceiling_on_the_forward_rate_per_s": {"100 °C": {"ωB97M-V": -24.4, "PBE0-D3(BJ)": -23.6, "r²SCAN-D4": -20.9, "ωB97M(2)": -24.9, "CCSD(T)": -24.1}, "200 °C": {"ωB97M-V": -15.1, "PBE0-D3(BJ)": -14.5, "r²SCAN-D4": -12.4, "ωB97M(2)": -15.5, "CCSD(T)": -14.9}, "300 °C": {"ωB97M-V": -9.1, "PBE0-D3(BJ)": -8.5, "r²SCAN-D4": -6.8, "ωB97M(2)": -9.4, "CCSD(T)": -8.9}, "400 °C": {"ωB97M-V": -4.8, "PBE0-D3(BJ)": -4.4, "r²SCAN-D4": -2.9, "ωB97M(2)": -5.1, "CCSD(T)": -4.7}}, "spread_across_methods_in_powers_of_ten": {"100 °C": 4.0, "200 °C": 3.1, "300 °C": 2.6, "400 °C": 2.2}, "°C_at_which_the_ceiling_on_the_forward_rate_reaches_0.01_per_s": {"ωB97M-V": 490, "PBE0-D3(BJ)": 475, "r²SCAN-D4": 430, "ωB97M(2)": 500, "CCSD(T)": 485}, "°C_at_which_CH3NC(CH3)NCH2 → CH3CNCH3 + CH2N_alone_would_split_1%_of_10_Pa_of_its_reactant_at_equilibrium": {"ωB97M-V": 660, "PBE0-D3(BJ)": 640, "r²SCAN-D4": 590, "ωB97M(2)": 670, "CCSD(T)": 655}}, "species": [{"species": "CH3NC(CH3)NCH2", "spin_in_ωB97M-V": "singlet", "in_PBE0-D3(BJ)": {"bond_lengths_Å": {"C–H": [1.09, 1.1], "C–N": [1.26, 1.41, 1.45], "C–C": [1.49]}, "dipole_moment_D": 2.55, "highest_filled_level_eV": -6.87, "orbital_gap_eV": 5.83, "zero_point_energy_kJ_per_mol": 309.2, "entropy_at_298_K_J_per_mol_K": 353, "atoms_Å": "C 0.000 0.000 0.000; H 0.338 0.836 0.622; H -0.428 0.242 -0.972; N 0.085 -1.205 0.350; C 0.632 -1.557 1.596; C -0.352 -1.574 2.720; H 0.131 -1.961 3.614; H -0.730 -0.567 2.913; H -1.211 -2.197 2.462; N 1.830 -1.924 1.765; C 2.731 -1.918 0.635; H 2.240 -2.145 -0.317; H 3.212 -0.939 0.535; H 3.522 -2.647 0.812"}}, {"species": "CH2N", "spin_in_ωB97M-V": "doublet", "in_PBE0-D3(BJ)": {"bond_lengths_Å": {"C–H": [1.1], "C–N": [1.24]}, "atoms_Å": "C 0.000 0.000 0.000; H -0.014 0.587 0.927; H -0.360 -1.035 0.055; N 0.405 0.485 -1.063"}}, {"species": "CH3CNCH3", "spin_in_ωB97M-V": "doublet", "in_PBE0-D3(BJ)": {"bond_lengths_Å": {"C–H": [1.09], "C–C": [1.48], "C–N": [1.23, 1.44]}, "atoms_Å": "C 0.000 0.000 0.000; H 0.212 0.227 -1.046; H 0.203 0.908 0.571; H -1.056 -0.269 0.107; C 0.881 -1.090 0.465; N 0.607 -2.193 0.924; C 1.550 -3.196 1.354; H 2.588 -2.874 1.233; H 1.384 -4.110 0.782; H 1.364 -3.431 2.404"}}, {"species": "CH3C(N)NCH2", "spin_in_ωB97M-V": "doublet", "in_PBE0-D3(BJ)": {"bond_lengths_Å": {"C–H": [1.09], "C–N": [1.25, 1.26, 1.41], "C–C": [1.5]}, "atoms_Å": "C 0.000 0.000 0.000; H 0.803 0.730 -0.079; H -0.188 -0.658 -0.853; N -0.667 -0.050 1.070; C -1.738 -0.969 1.151; C -1.719 -1.871 2.345; H -0.819 -2.489 2.325; H -1.688 -1.263 3.250; H -2.600 -2.509 2.356; N -2.669 -0.955 0.312"}}, {"species": "CH3", "spin_in_ωB97M-V": "doublet", "in_PBE0-D3(BJ)": {"bond_lengths_Å": {"C–H": [1.08]}, "atoms_Å": "C 0.000 0.000 0.000; H 0.208 0.568 0.894; H -0.318 -1.029 0.076; H 0.110 0.460 -0.970"}}, {"species": "CH3NCCH2", "spin_in_ωB97M-V": "singlet", "in_PBE0-D3(BJ)": {"bond_lengths_Å": {"C–H": [1.08, 1.09], "C–C": [1.31], "C–N": [1.21, 1.45]}, "atoms_Å": "C 0.000 0.000 0.000; H -0.003 0.188 -1.064; H 0.878 -0.429 0.461; C -1.052 0.285 0.723; N -2.053 0.473 1.378; C -2.356 1.715 2.056; H -3.309 2.093 1.684; H -2.479 1.511 3.121; H -1.584 2.476 1.918"}}, {"species": "CH2NH", "spin_in_ωB97M-V": "singlet", "in_PBE0-D3(BJ)": {"bond_lengths_Å": {"C–H": [1.09], "C–N": [1.26], "N–H": [1.02]}, "atoms_Å": "C 0.000 0.000 0.000; H 0.101 -1.061 0.230; H -1.002 0.346 -0.276; N 1.021 0.737 0.068; H 0.791 1.702 -0.169"}}], "relaxed_again_in_plane_waves": {"method": "From the same search, relaxed in rev-vdW-DF2 with the spin held, and with vibrations by finite differences. Its entropy is harmonic, at 1 bar, with softer modes raised to 50 cm⁻¹.", "species": [{"species": "CH3NC(CH3)NCH2", "in_rev-vdW-DF2": {"spin": "singlet", "entropy_at_298_K_J_per_mol_K": 354, "wavenumbers_cm⁻¹_(imaginary_as_negative)": "71 95 156 231 262 281 361 516 632 724 773 928 1015 1028 1041 1068 1132 1176 1211 1348 1379 1421 1426 1434 1448 1461 1646 1676 2904 2912 2944 2955 2998 3014 3035 3060"}}]}, "run_times": ["search over shapes, conformers and spins, with the learned potential OrbMol-v2, 7 runs (4 to 14 atoms): 12 to 89 s each on 4 vCPUs (AMD EPYC, Intel Xeon).", "rev-vdW-DF2 relaxations and vibrations in plane waves, in the DFT code (14 atoms): 763 s on 8 vCPUs (AMD EPYC).", "single points in four functionals in plane waves, in the DFT code, 9 runs (4 to 14 atoms): 67 to 151 s each on 8 vCPUs (AMD EPYC).", "PBE0-D3(BJ) relaxations and vibrations, in the DFT code, 7 runs (4 to 14 atoms): 8 to 84 s each on 4 vCPUs (AMD EPYC).", "single points in four functionals, with PBE0's charges and bond orders, in the DFT code, 8 runs (4 to 14 atoms): 8 to 91 s each on 4 vCPUs (AMD EPYC).", "survey of the ways to fall apart, with the learned potential OrbMol-v2 (14 atoms): 51 s on 4 vCPUs (AMD EPYC).", "CCSD(T) in a triple-zeta basis, and MP2 in a quadruple-zeta one, in the DFT code, 2 runs (14 atoms): 31 to 45 s each on 16 vCPUs (AMD EPYC).", "CCSD(T) in a triple-zeta basis, and MP2 in a quadruple-zeta one, in the DFT code, 3 runs (4 to 5 atoms): 4 to 13 s each on 4 vCPUs (AMD EPYC).", "CCSD(T) in a triple-zeta basis, and MP2 in a quadruple-zeta one, in the DFT code, 3 runs (9 to 10 atoms): 17 to 111 s each on 8 vCPUs (AMD EPYC).", "search for a saddle point, with the learned potential OrbMol-v2 (14 atoms): 145 s on 4 vCPUs (AMD EPYC).", "PBE0-D3(BJ) saddle search and vibrations, in the DFT code (14 atoms): 194 s on 4 vCPUs (AMD EPYC)."]}